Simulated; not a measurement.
{"formula": "OsP2", "space_group": "Pnnm", "property": "relaxed structure and ground state", "method": {"name": "AM05", "program": "VASP 6.6.1", "in_general": "The crystal is relaxed with density functional theory in VASP, a plane-wave PAW code, using AM05, a GGA functional, with spin. DFT starts from a learned potential's guess (PET-MAD or PET-OMat) where that lies near the starting structure, and from the starting structure too where the guess goes far. A few collinear magnetic orders are tried wherever a moment survives, and the relaxation keeps the starting symmetry unless such an order lowers it. All this is at 0 K, for perfectly ordered crystals, without zero-point energy, spin–orbit coupling, a Hubbard U or long-range dispersion forces. VASP gives the energies, forces and stresses, and our own optimiser moves the atoms and the cell, with the stress corrected for the finite cutoff."}, "values": {"volume_Å3_per_atom": 14.45, "density_g_per_cm3": 9.66, "formation_energy_eV_per_atom": -0.595, "band_gap_eV": 0.78, "least_direct_gap_eV": 1.12, "magnetic_order": "none"}, "structure": {"cell": {"a": 5.087, "b": 5.877, "c": 2.899}, "sites": [["Os", "2a", 0, 0, 0], ["P", "4g", 0.1623, 0.3715, 0]], "relaxed_in": "AM05", "starting_structure": "a measured one from the Crystallography Open Database", "before_relaxation": {"space_group": "Pnnm", "cell": {"a": 5.101, "b": 5.902, "c": 2.918}, "sites": [["Os", "2a", 0, 0, 0], ["P", "4g", 0.1634, 0.3723, 0]]}}, "measured": ["Measured at an unlisted temperature: a = 5.101 Å, b = 5.902 Å and c = 2.918 Å (Acta Chemica Scandinavica A 31, 253, 1977; COD 9009916). The relaxed volume is 1.3% smaller. In the measured cell, the relaxed fractional coordinates put every atom within 0.01 Å of its measured place."], "notes_on_the_results": {"notes": ["Relaxed OsP₂: space group Pnnm, 6 atoms in the primitive cell, 14.45 Å³ per atom, 9.66 g/cm³", "Neighbours: Os has 6 P (2 at 2.33 and 4 at 2.37 Å) and 2 Os at 2.90 Å [OsP₆ octahedron, angles 75 to 105°]. P has 1 P at 2.24 Å and 3 Os (1 at 2.33 and 2 at 2.37 Å).", "Formation energy: −0.595 eV per atom, from hcp Os (space group P6_3/mmc) and black P (space group Cmce; measured enthalpies start from red P or else from white P, which lies higher).", "Magnetism: no moments survive from a start with parallel spins.", "Band gap (AM05): 0.78 eV, indirect, from Γ to a point near k = (0, 0, 0.18). The least direct gap is 1.12 eV, at a point near k = (0, 0.25, 0.2). Here k is in the reciprocal axes of the conventional cell."]}, "run_times": {"this_calculation": ["The learned potential PET-MAD, first guess at the structure, which DFT may not use (6 atoms): 11 s on 4 vCPUs (AMD EPYC).", "VASP, AM05 single point, 3 runs (6 atoms): from 26 s (60 k-points, spin-polarised, light settings) to 27 s (250 k-points) on 16 vCPUs (AMD EPYC), summing to 79 s.", "The learned potential PET-OMat, finite-difference Hessian to precondition DFT's relaxation (6 atoms): 10 s on 4 vCPUs (AMD EPYC).", "VASP, AM05 relaxation (6 atoms, 108 k-points, 5 steps): 61 s on 16 vCPUs (AMD EPYC).", "VASP, AM05 single point with band energies (6 atoms, 250 k-points, bands at 308 k-points): 61 s on 16 vCPUs (Intel Xeon).", "Together these used 55 vCPU-minutes."]}}